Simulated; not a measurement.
{"formula": "Ba2PtSb3", "space_group": "Fmmm", "property": "relaxed structure and formation energy", "method": {"name": "r²SCAN+rVV10", "program": "our DFT code"}, "notes": ["A learned potential took the relaxation's first steps, and DFT finished it. No distortion of lower symmetry was looked for, except any that an order of spins or orbitals brings, so the crystal may be unstable against one.", "The values with spin–orbit coupling rest on a further run, with no atom moved. All the others leave it out. In our tests on six compounds, our DFT code and VASP differed by 0.01 eV per atom on average in the coupling's effect on the formation energy.", "The hull is built from a list of measured and predicted phases of these elements, in the same method. Most of those were relaxed by a learned potential and then loosely by DFT, which in a few left the potential's cell as it was.", "In our tests the cohesive energies of 22 transition metals missed by 0.4 eV per atom on average, and a compound carries its elements' errors in proportion.", "The states at the Fermi level are averaged over about 0.1 eV.", "A label such as Ba1 counts that element's sites, in the structure's order.", "The formation energy is relative to bcc Ba, fcc Pt and rhombohedral Sb.", "Our list of phases has no other structure of this formula, so none was compared."], "structure": {"cell": {"a": 9.684, "b": 10.119, "c": 15.991}, "sites": [["Ba", "8f", 0.25, 0.25, 0.25], ["Ba", "8g", 0.2396, 0, 0], ["Pt", "8i", 0, 0, 0.3242], ["Sb", "8i", 0, 0, 0.1632], ["Sb", "16m", 0, 0.217, 0.4119]], "relaxed_in": "r²SCAN+rVV10", "before_relaxation": {"source": "a calculated one from the Alexandria database", "space_group": "Fmmm", "cell": {"a": 9.83, "b": 10.245, "c": 16.165}, "sites": [["Ba", "8f", 0.25, 0.25, 0.25], ["Ba", "8g", 0.2409, 0, 0], ["Pt", "8i", 0, 0, 0.3239], ["Sb", "8i", 0, 0, 0.1627], ["Sb", "16m", 0, 0.2172, 0.4113]]}}, "values": {"formation_energy_eV_per_atom": -0.937, "energy_above_hull_meV_per_atom": 101, "cohesive_energy_eV_per_atom": 4.1, "band_gap_eV": 0.0, "states_at_fermi_level_per_eV_per_atom": 0.45, "unenhanced_sommerfeld_coefficient_mJ_per_K2_per_mol_of_atoms": 1.07, "density_g_per_cm3": 7.08, "volume_Å3_per_atom": 32.65, "magnetic_order": "none", "formation_energy_with_spin_orbit_eV_per_atom": -0.926, "band_gap_with_spin_orbit_eV": 0.0, "states_at_fermi_level_with_spin_orbit_per_eV_per_atom": 0.46, "dimensions_of_bonding": 3, "is_polar": false, "nearest_neighbours_Å": {"Pt–Sb": 2.57, "Ba–Sb": 3.49}, "neighbours": {"Ba1": "8 Sb (4 at 3.56 and 4 at 3.77 Å) and 4 Pt at 3.70 Å", "Ba2": "10 Sb (2 at 3.49, 4 at 3.63 and 4 at 3.95 Å) and 2 Pt at 3.78 Å", "Pt": "3 Sb (1 at 2.57 and 2 at 2.61 Å) and 6 Ba (4 at 3.70 and 2 at 3.78 Å)", "Sb1": "1 Pt at 2.57 Å, 2 Sb at 3.11 Å and 6 Ba (2 at 3.49 and 4 at 3.77 Å)", "Sb2": "1 Pt at 2.61 Å, 2 Sb at 2.82 and 3.11 Å and 6 Ba (2 at 3.56, 2 at 3.63 and 2 at 3.95 Å)"}, "lowest_mixture_of_other_formulas": [{"formula": "BaPtSb2", "space_group": "Cmcm", "share_of_atoms": 0.667, "formation_energy_eV_per_atom": -0.946, "structure_is_by_analogy": true}, {"formula": "Ba5Sb4", "space_group": "Cmce", "share_of_atoms": 0.188, "formation_energy_eV_per_atom": -1.316, "structure_is_from": "the Materials Project"}, {"formula": "Ba3Sb4", "space_group": "Fdd2", "share_of_atoms": 0.146, "formation_energy_eV_per_atom": -1.104, "structure_is_by_analogy": true}], "energy_above_that_mixture_meV_per_atom": 101}, "notes_on_the_results": {"notes": ["No moments survive from a start with parallel spins."], "on_the_method": {"known_error": "On compounds with a large volume per atom in our tests, it missed measured formation enthalpies by 0.06 eV per atom and volumes by 1.7% on average. Its competing phases and elements may have used any of our builds. Put on one zero, their energies agreed within 0.13 meV per atom in nine of ten, but about one magnetic run in fifty ended in another state."}}, "run_times": {"relaxation_and_ground_state": ["The learned potential PET-MAD, first guess at the structure, which DFT may not use (12 atoms): 12 s on 4 vCPUs (Intel Xeon).", "Our DFT code, r²SCAN+rVV10 single point, 2 runs (12 atoms): 26 s (75 k-points, light settings) and 30 s (32 k-points, spin-polarised) on 4 vCPUs (Intel Xeon).", "Our DFT code, r²SCAN+rVV10 single point, 2 runs (12 atoms): 7 s (75 k-points, spin-polarised, light settings) and 13 s (245 k-points) on 16 vCPUs.", "Our DFT code, r²SCAN+rVV10 relaxation (12 atoms, 128 k-points, 6 steps): 16 s on 16 vCPUs (AMD EPYC).", "Our DFT code, r²SCAN+rVV10 single point with band energies (12 atoms, 128 k-points, bands at 110 k-points): 19 s on 16 vCPUs (AMD EPYC).", "Our DFT code, r²SCAN+rVV10 single point with density of states (12 atoms, 45 k-points, 360-point k-mesh for the density of states): 7 s on 16 vCPUs (AMD EPYC).", "Our DFT code, r²SCAN+rVV10+SOC single point with density of states (12 atoms, 45 k-points, 360-point k-mesh for the density of states): 22 s on 16 vCPUs (AMD EPYC).", "Together these used 27 vCPU-minutes."]}}